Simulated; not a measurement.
{"formula": "Na2OsO4", "space_group": "P-62m", "property": "Seebeck coefficient against doping and temperature", "of": {"carriers": "holes"}, "method": {"name": "Boltzmann equation at a constant relaxation time, on r²SCAN's bands with spin–orbit coupling", "program": "The DFT code and BoltzTraP2 26.3.1", "known_error": "In our tests on 18 doped crystals with gaps under 1 eV in r²SCAN, it missed 76 measured coefficients by 24 μV/K in the median, and nine in ten by under 100. Our checks add no k-points between the lines that a note describes, so a value can occasionally be off by several times what they show, above all where many bands cross near an edge, as in a supercell."}, "notes": ["The undoped values hang on the gap, and the coefficient above all on the assumption that electrons and holes have the same relaxation time. At 300 K they hold only for a perfect crystal, since a real one's defects can outnumber so few carriers.", "Each mass is that of one parabolic band with as many holes and the same conductivity or Seebeck coefficient. Those are of the holes alone, and count the undoped crystal's own among them.", "While one sign of carrier conducts, the coefficient depends on how the relaxation time changes with energy, and not on its length. The second set of values has scattering in proportion to the density of states, which in doped crystals missed measurements by more, nearly always falling short, and sometimes had the wrong sign.", "Doping only moves the Fermi level in the static crystal's bands, which is crude at 10²¹ per cm³. Phonon drag and polarons are left out, and whether the crystal can be so doped or so heated isn't calculated.", "The remaining notes are on the crystal's structure and ground state.", "A real form can lie above another if it is made at high pressure or temperature. DFT can also misrank two forms, as r²SCAN puts rutile above anatase, and hcp Co above bcc."], "caution": "Some of these results are doubtful; see the notes after them.", "structure": {"cell": {"a": 9.495, "c": 3.159}, "sites": [["Na", "1a", 0, 0, 0], ["Na", "2d", "1/3", "2/3", 0.5], ["Na", "3g", 0.3049, 0, 0.5], ["Os", "3f", 0.6703, 0, 0], ["O", "3g", 0.5425, 0, 0.5], ["O", "3g", 0.8064, 0, 0.5], ["O", "6j", 0.2159, 0.4325, 0]], "relaxed_in": "r²SCAN", "starting_structure": "a calculated one from the Materials Project"}, "values": {"net_doping_per_cm3": [1e+18, 1e+19, 1e+20, 1e+21], "seebeck_coefficient_microvolt_per_K": {"300 K": [728, 530, 334, 149], "600 K": [520, 524, 400, 205], "900 K": [385, 386, 375, 234]}, "seebeck_coefficient_with_scattering_by_density_of_states_microvolt_per_K": {"300 K": [669, 472, 282, 135], "600 K": [540, 524, 386, 202], "900 K": [416, 414, 390, 243]}, "seebeck_coefficient_by_axis_microvolt_per_K": {"a": {"300 K": [657, 460, 266, 99], "600 K": [65, 230, 330, 146], "900 K": [-29, -13, 121, 164]}, "c": {"300 K": [731, 533, 336, 150], "600 K": [534, 531, 401, 206], "900 K": [396, 396, 380, 235]}}, "conductivity_over_relaxation_time_1e18_per_ohm_m_s": {"300 K": [0.018, 0.18, 1.8, 17], "600 K": [0.2, 0.29, 1.7, 17], "900 K": [1.7, 1.7, 2.6, 16]}, "conductivity_over_relaxation_time_by_axis_1e18_per_ohm_m_s": {"a": {"300 K": [0.00087, 0.0086, 0.08, 0.54], "600 K": [0.009, 0.01, 0.049, 0.39], "900 K": [0.062, 0.062, 0.071, 0.31]}, "c": {"300 K": [0.052, 0.52, 5.2, 51], "600 K": [0.59, 0.86, 5.1, 50], "900 K": [4.8, 5.1, 7.8, 49]}}, "undoped_seebeck_coefficient_microvolt_per_K": {"300 K": 900, "600 K": 518, "900 K": 385}, "undoped_seebeck_coefficient_with_scattering_by_density_of_states_microvolt_per_K": {"300 K": 926, "600 K": 541, "900 K": 416}, "undoped_seebeck_coefficient_by_axis_microvolt_per_K": {"a": {"300 K": 242, "600 K": 42, "900 K": -31}, "c": {"300 K": 933, "600 K": 533, "900 K": 396}}, "undoped_conductivity_over_relaxation_time_1e18_per_ohm_m_s": {"300 K": 0.0005, "600 K": 0.19, "900 K": 1.6}, "undoped_conductivity_over_relaxation_time_by_axis_1e18_per_ohm_m_s": {"a": {"300 K": 3.5e-05, "600 K": 0.0089, "900 K": 0.062}, "c": {"300 K": 0.0014, "600 K": 0.56, "900 K": 4.8}}, "undoped_carriers_of_each_sign_per_cm3": {"300 K": 2.6e+16, "600 K": 1.1e+19, "900 K": 9.4e+19}, "fermi_level_below_the_valence_band_top_eV": {"300 K": [-0.15, -0.09, -0.03, 0.05], "600 K": [-0.23, -0.21, -0.11, 0.02], "900 K": [-0.22, -0.22, -0.18, -0.02]}, "conductivity_mass_in_electron_masses": {"300 K": [1.6, 1.6, 1.6, 1.6], "600 K": [1.7, 1.7, 1.7, 1.7], "900 K": [1.7, 1.7, 1.7, 1.7]}, "seebeck_mass_in_electron_masses": {"300 K": [6.2, 6.2, 6.2, 6.0], "600 K": [5.3, 5.3, 5.3, 5.0], "900 K": [4.5, 4.5, 4.5, 4.3]}, "highest_power_factor_over_relaxation_time_1e10_W_per_m_K2_s": {"300 K": 38, "600 K": 71, "900 K": 90}, "doping_at_that_power_factor_per_cm3": {"300 K": 9e+20, "600 K": 1e+21, "900 K": 1e+21}, "seebeck_coefficient_at_that_power_factor_microvolt_per_K": {"300 K": 158, "600 K": 205, "900 K": 234}, "gap_of_these_bands_eV": 0.52}, "ground_state": {"method": "r²SCAN", "program": "dft", "energy_above_hull_meV_per_atom": 10, "magnetic_order": "none"}, "notes_on_the_results": {"notes": ["The undoped crystal's own electrons and holes change the coefficient by 10 μV/K or more up to 10¹⁹ per cm³ at 600 K and up to 10²⁰ at 900 K, and the second set's often at heavier doping and lower temperature too. Those values hang on the gap, and on giving electrons and holes the same relaxation time. r²SCAN usually makes a gap too narrow. HSE06 gives these bands a gap of 1.79 eV.", "The bands have a gap of 0.52 eV, against a gap of 0.52 eV without spin–orbit coupling.", "Within 0.3 eV of their top, the valence bands have maxima at a point near k = (0, 0, 0.22) (2 valleys, in one spin–orbit branch), at a point near k = (0.5, 0, 0.22) (2 valleys, in one spin–orbit branch, 0.04 eV lower), at a point near k = (0, 0, 0.22) (2 valleys, 0.06 eV lower), at a point near k = (0.33, 0.33, 0.22) (4 valleys, in one spin–orbit branch, 0.16 eV lower) and further off at other points. Here k is in the reciprocal axes of the conventional cell. Valleys with a barrier of under 15 meV between them count as one. Where the coupling parts the spins, a valley that is named for a point may lie beside it. Where two bands cross, the interpolation can make the crossing look like a valley.", "The sums count the calculated bands' states within 1.2 eV of the band edges, with BoltzTraP2's limit on the Fermi function's argument (fd._FD_XMAX) set to 60. For the second set, our script finds the mean squared velocity at each energy in bins of 0.005 meV, on up to eight randomly shifted k-meshes.", "BoltzTraP2 interpolated the bands from 200 k-points that symmetry leaves distinct, and misses further points near the edges by about 1 meV. The crystal's lattice planes lie up to 8.2 Å apart, so each k-point near a band edge was put on a line of 16 across the zone, at right angles to those planes. As a check, the sums were repeated with lines of half as many, with other random shifts. That changes the given tables of Seebeck coefficients and conductivities by 4% or less, with a coefficient's size taken as at least 86 μV/K and at most 500.", "The values without an axis are for grains of all orientations side by side. It can conduct under 5% as well in the plane of a and b as it does at best, so the coefficient there is of little use, and a few carriers of the other sign can set it.", "The highest power factor is sought among the dopings of 10¹⁷ to 10²¹ per cm³ that give the coefficient the carriers' own sign, and leave the Fermi level within 0.5 eV of the gap. At 600 and 900 K it is still rising at one of those limits.", "The remaining notes are on the crystal's structure and ground state.", "The crystal lies 10 meV per atom above another structure of this formula, one built by analogy with a form of Na₂UO₄, in space group Pba2.", "At its size, the gap in r²SCAN is typically 20 to 40% too narrow, by our tests, and can be under half the real one."]}, "run_times": {"this_property": ["r²SCAN+SOC single point with band energies, 2 runs (21 atoms, 81 k-points): 33 s (bands at 28 k-points) and 44 s (bands at 82 k-points) on 16 vCPUs (Intel Xeon).", "r²SCAN+SOC single point with band energies (21 atoms, 81 k-points, bands at 136 k-points): 81 s on 16 vCPUs (Intel Xeon).", "BoltzTraP2, band interpolation and Boltzmann transport, 2 runs (21 atoms, 18 bands): 15 s (95 irreducible k-points) and 19 s (200 irreducible k-points) on 4 vCPUs (AMD EPYC).", "BoltzTraP2, band interpolation and search for valleys (21 atoms, 18 bands, 70 irreducible k-points): 2 s on 4 vCPUs (AMD EPYC).", "Together these used 45 vCPU-minutes."]}}